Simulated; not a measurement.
{"formula": "ZrTi2As", "space_group": "Cmcm", "property": "relaxed structure and formation energy", "method": {"name": "r²SCAN", "program": "dft", "known_error": "On compounds other than oxides and halides in our tests, it missed measured formation enthalpies by 0.06 eV per atom and volumes by 1.6% on average. Its competing phases and elements may have used any of our builds. Put on one zero, their energies agreed within 0.13 meV per atom in nine of ten, but about one magnetic run in fifty ended in another state."}, "notes": ["A learned potential took the relaxation's first steps, and DFT finished it. No distortion of lower symmetry was looked for, except any that an order of spins or orbitals brings, so the crystal may be unstable against one.", "The hull is built from a list of measured and predicted phases of these elements, in the same method. Most of those were relaxed by a learned potential and then loosely by DFT, which in a few left the potential's cell as it was.", "In our tests the cohesive energies of 22 transition metals missed by 0.4 eV per atom on average, and a compound carries its elements' errors in proportion.", "The states at the Fermi level are averaged over about 0.1 eV.", "Our list of phases has no other structure of this formula, so none was compared."], "values": {"formation_energy_eV_per_atom": -0.803, "energy_above_hull_meV_per_atom": 21, "cohesive_energy_eV_per_atom": 5.29, "band_gap_eV": 0.0, "states_at_fermi_level_per_eV_per_atom": 0.66, "unenhanced_sommerfeld_coefficient_mJ_per_K2_per_mol_of_atoms": 1.56, "density_g_per_cm3": 6.1, "volume_Å3_per_atom": 17.83, "magnetic_order": "none", "dimensions_of_bonding": 3, "is_polar": false, "nearest_neighbours_Å": {"Ti–As": 2.6, "Zr–As": 2.8}, "neighbours": {"Zr": "3 As (2 at 2.80 and 1 at 2.86 Å), 10 Ti (4 at 3.04, 4 at 3.12 and 2 at 3.50 Å) and 2 Zr at 3.57 Å", "Ti": "3 As (2 at 2.60 and 1 at 2.67 Å), 4 Ti (1 at 2.86, 2 at 2.94 and 1 at 3.32 Å) and 5 Zr (2 at 3.04, 2 at 3.12 and 1 at 3.50 Å)", "As": "6 Ti (4 at 2.60 and 2 at 2.67 Å) and 3 Zr (2 at 2.80 and 1 at 2.86 Å)"}, "lowest_mixture_of_other_formulas": [{"formula": "ZrTiAs", "space_group": "I4/mmm", "share_of_atoms": 0.75, "formation_energy_eV_per_atom": -1.1, "structure_is_from": "the Materials Project"}, {"formula": "Ti", "share_of_atoms": 0.25}], "energy_above_that_mixture_meV_per_atom": 21}, "structure": {"cell": {"a": 3.573, "b": 10.046, "c": 7.946}, "sites": [["Zr", "4c", 0, 0.0549, 0.25], ["Ti", "8f", 0, 0.3614, 0.0413], ["As", "4c", 0, 0.7701, 0.25]], "relaxed_in": "r²SCAN", "before_relaxation": {"source": "a calculated one from the Alexandria database", "space_group": "Cmcm", "cell": {"a": 3.587, "b": 10.061, "c": 7.956}, "sites": [["Zr", "4c", 0, 0.0547, 0.25], ["Ti", "8f", 0, 0.362, 0.0411], ["As", "4c", 0, 0.7703, 0.25]]}}, "notes_on_the_results": {"notes": ["Through its 3 As, Zr shares edges with 2 Ti, and corners with 6 Zr (Zr–As–Zr 79 to 140°) and 14 Ti. Through its 3 As, Ti shares edges with 1 Zr and 3 Ti, and corners with 7 Zr and 9 Ti (Ti–As–Ti 87 to 139°).", "The formation energy is relative to ω-Zr (lower in r²SCAN than its usual form), ω-Ti (lower in r²SCAN than its usual form) and black As (not its usual form).", "No lower state came from starting with parallel or opposed spins. The first, coarse run had moments, which died in the relaxation."]}, "run_times": {"relaxation_and_ground_state": ["The learned potential PET-MAD, first guess at the structure, which DFT may not use (8 atoms): 12 s on 4 vCPUs (AMD EPYC).", "r²SCAN single point, 10 runs (8 atoms): from 9 s to 24 s (both of those: 240 k-points, spin-polarised, light settings) on 4 vCPUs (AMD EPYC), summing to 2.7 min.", "r²SCAN single point, 2 runs (16 atoms, spin-polarised, light settings): 13 s (120 k-points) and 17 s (150 k-points) on 16 vCPUs (AMD EPYC).", "r²SCAN relaxation, 2 runs (8 atoms, 288 k-points, spin-polarised, 7 steps): 18 to 21 s each on 16 vCPUs (AMD EPYC).", "r²SCAN single point with band energies (8 atoms, 324 k-points, bands at 270 k-points): 10 s on 16 vCPUs (AMD EPYC).", "Together these used 33 vCPU-minutes."]}}